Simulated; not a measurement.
{"material": "amorphous TiO₂", "defect": "Cd in place of Ti", "method": "These results are calculated by density functional theory, in the hybrid HSE06 unless a key names another functional. The film is modelled by 6 periodic cells, with no surface, which were chosen from 8 for a low energy and a wide gap. First the learned potential PET-MAD-S 1.6 quenched them from the melt at about 50 K/ps, with springs to keep hot anions from pairing. r²SCAN then aged each by keeping whichever of over 100 local disturbances lowered it, and r²SCAN+rVV10 relaxed it to zero stress. Plain r²SCAN then relaxed its atoms once more. Each site is a random Ti atom of a cell. The film only relaxes about the defect, and isn't melted or annealed with it, so an impurity that was there during growth may be bonded otherwise. Our plane-wave PAW DFT code relaxed each charge at fixed volume and spin, first in r²SCAN (500 eV) from distorted starts and from the neighbouring charges' structures, and then in HSE06 (450 eV) from the best of those, at Γ. Spin–orbit coupling and zero-point motion are left out. Charged cells have Kumagai and Oba's correction, and vertical levels that of Gake et al., both in our own code, with the film's dielectric constants from perturbation theory in r²SCAN, at Γ in one to three of its cells.", "known_error": "In our tests, mostly on vacancies, H and main-group guests in oxides and nitrides, a site's thermodynamic level in HSE06 moved by 0.05 eV in VASP at the same structures (root mean square), by 0.2 in a cell four times as large, and by 0.2 with 60% more starts, which moved a mean of six sites by 0.1. Most hardly moved, and a few by 1 eV or more. Those starts moved HSE06's vertical levels by 0.4 eV, and formation energies in both HSE06 and r²SCAN by 0.2, apart from two sites in Si₃N₄. Where we compared them, HSE06's gaps of such cells lay from about 1.5 eV under measured ones (SiO₂ and AlN) to about 1 over (Nb₂O₅), so whether a level near an edge is in a real film's gap isn't settled.", "check_against_measurements": "In HSE06, eleven vertical levels in amorphous oxides were 0.9 eV from measured absorption, photoemission and detrapping energies (root mean square), which misses our bar of 0.6, though an absorption also has the attraction that these leave out. The error in a change was 1.2 eV, against 2.1 for predicting none. HSE06's thermodynamic levels in two silicate glasses failed against redox potentials in melts: under 80% of pairs were in order, and changes were worse than predicting none. A melt compensates each charge and these cells don't, and the errors follow the defect's charge, by about 1 eV for each unit.", "definitions": "A level is the Fermi level at which two relaxed charges are equal in energy, whatever barrier lies between them. A vertical level keeps the atoms of its first charge, and has no attraction between electron and hole. Each method's edges are its own highest filled and lowest empty levels of the same cell with nothing added. They can be tail states, and they and the film's own traps can lie on the miscoordinated atoms that a fast quench leaves. U is the level at which a charge gains an electron less that at which it loses one. It is given only at sites where every carrier is on or beside the defect, and the spin on the Cd changes in both steps with no bond between anions made or broken, so its mean needn't be the difference of the mean levels. A carrier counts as spread if under about half of it lies in a sphere of 15 atoms' volume. So small a cell can't hold a shallow, hydrogen-like state. A state with no unpaired electron is spin-restricted. Each method has its own state of each charge, which is the lowest that it found, except that one with a spread carrier has to be 0.7 eV lower to count, and one with a carrier trapped elsewhere 0.5 eV. Charges that weren't tried can be lower, as the film itself can trap further carriers. A bond is any contact within 0.45 Å of the covalent radii's sum that no third atom bridges at over 80°. Formation energies have the Fermi level at the method's own valence edge, and exchange atoms with hcp Cd and ω-Ti. They leave out what the glass itself gained, where undoing the defect shows a gain. If the Cd held all the change, its formal valence would be the charge plus 4. An atom's spin or share is that in its Voronoi cell.", "charges_tried": ["0", "−1", "−2"], "site": "6 of 6", "place_angstrom": [9.09, -0.21, 9.76], "bonds_of_the_Ti_that_was_there_in_r2scan": "O at 1.76, O at 1.85, O at 1.90, O at 1.91, O at 2.20 Å", "the_host_cells_atoms_by_number_of_bonds_in_r2scan": {"O": {"2": 15, "3": 45, "4": 12}, "Ti": {"5": 8, "6": 23, "7": 5}}, "structure_before_relaxing_made_from_the_r2scan_host": {"lattice_angstrom": [[10.582, -0.169, -0.152], [-0.168, 10.951, 0.12], [-0.153, 0.122, 10.548]], "positions_angstrom": {"O1": [-0.01, 3.15, 8.22], "O2": [9.37, 5.27, 8.88], "O3": [4.66, -0.02, 1.69], "O4": [3.52, 3.83, 6.7], "O5": [1.16, 2.45, 2.52], "O6": [7.96, 3.39, 7.78], "O7": [9.93, 7.89, 6.51], "O8": [0.43, 7.26, 8.75], "O9": [1.83, 9.92, 9.15], "O10": [1.32, 9.81, 6.56], "O11": [4.61, 10.17, 10.16], "O12": [5.74, 5.97, 4.16], "O13": [5.62, 3.78, 8.56], "O14": [8.03, 3.57, 0.27], "O15": [0.67, 0.61, 4.63], "O16": [9.16, 1.46, 3.09], "O17": [7.42, 1.65, 5.21], "O18": [1.47, 5.74, 0.22], "O19": [4.72, 2.76, 0.78], "O20": [10.18, -0.33, 0.87], "O21": [1.76, 2.77, 5.14], "O22": [5.36, 8.09, 8.54], "O23": [0.26, 4.29, 3.61], "O24": [9.64, 9.71, 8.53], "O25": [5.68, 10.99, 4.35], "O26": [4.63, 3.5, 3.89], "O27": [6.1, 4.71, 1.46], "O28": [6.47, 1.17, 0.17], "O29": [2.71, 4.11, 1.88], "O30": [10.23, 8.82, 3.35], "O31": [8.55, 1.42, 9.38], "O32": [7.33, 10.29, 2.22], "O33": [3.77, 10.02, 7.43], "O34": [6.11, 7.77, 0.71], "O35": [7.59, 6.44, 2.45], "O36": [2.42, 8.8, 2.45], "O37": [0.41, 1.0, 9.59], "O38": [1.6, 11.02, 2.26], "O39": [7.51, 7.66, 5.13], "O40": [1.88, 4.78, 8.23], "O41": [8.64, 7.13, 0.03], "O42": [3.81, 5.35, 9.89], "O43": [2.73, 7.62, 7.74], "O44": [9.64, 6.5, 4.27], "O45": [8.19, 5.31, 6.35], "O46": [0.36, 5.3, 6.32], "O47": [4.0, 1.53, 8.75], "O48": [7.36, 9.68, 10.12], "O49": [9.75, 5.23, 1.09], "O50": [1.84, 1.57, 7.21], "O51": [6.51, 9.68, 6.74], "O52": [2.88, 5.04, 4.55], "O53": [3.11, 10.13, 4.9], "O54": [6.7, 5.86, 9.69], "O55": [5.56, 5.92, 6.8], "O56": [6.58, 1.99, 2.82], "O57": [8.51, 10.13, 4.84], "O58": [3.34, 1.38, 3.77], "O59": [4.65, 8.32, 5.73], "O60": [1.79, 7.45, 5.09], "O61": [7.66, 7.31, 7.89], "O62": [5.93, 3.48, 5.94], "O63": [0.57, 8.12, 0.8], "O64": [5.29, 8.68, 2.81], "O65": [2.96, 7.82, 10.3], "O66": [0.15, 3.09, 0.41], "O67": [2.66, 1.29, 0.13], "O68": [7.97, 4.11, 4.16], "O69": [9.87, 2.75, 5.64], "O70": [4.68, 1.25, 6.09], "O71": [1.31, 6.26, 2.64], "O72": [4.0, 6.35, 1.9], "Ti73": [6.78, 5.05, 8.0], "Ti74": [7.83, 5.43, 0.76], "Ti75": [2.17, 0.76, 5.47], "Ti76": [6.95, 7.91, 9.56], "Ti77": [10.16, 6.58, 10.28], "Ti78": [2.37, 7.3, 1.41], "Ti79": [5.65, 1.98, 4.56], "Ti80": [6.58, 2.72, 1.18], "Ti81": [0.74, 4.36, 1.75], "Ti82": [4.63, 4.91, 5.28], "Ti83": [11.09, 9.3, 1.92], "Ti84": [7.84, 5.87, 4.22], "Ti85": [0.95, 1.36, 0.87], "Ti86": [4.27, 4.63, 0.94], "Ti87": [-0.04, 2.32, 4.13], "Ti88": [3.79, 9.01, 8.99], "Ti89": [0.86, 6.01, 4.39], "Ti90": [5.02, 10.27, 5.98], "Ti91": [7.78, 0.33, 3.63], "Ti92": [4.69, 2.73, 7.41], "Ti93": [8.13, 3.26, 5.85], "Ti94": [9.2, 3.14, 9.23], "Ti95": [3.24, 10.59, 3.04], "Ti96": [9.7, 6.07, 7.18], "Ti97": [6.29, 7.83, 6.63], "Ti98": [2.78, 3.29, 3.62], "Ti99": [9.21, 8.47, 4.88], "Ti100": [4.68, 1.02, -0.04], "Ti101": [2.35, 6.23, 9.11], "Ti102": [1.21, 3.59, 6.98], "Ti103": [0.48, 9.05, 8.02], "Ti104": [2.06, 0.79, 8.9], "Ti105": [2.75, 8.54, 6.1], "Ti106": [5.65, 6.99, 2.47], "Ti107": [5.99, 9.63, 1.24], "Cd108": [9.09, -0.21, 9.76]}}, "gap_in_hse06_ev": 4.19, "gap_in_r2scan_ev": 2.93, "levels": [{"charges": "0/−1", "above_valence_edge_in_hse06_ev": 2.58, "below_conduction_edge_in_hse06_ev": 1.61, "above_valence_edge_in_r2scan_ev": 1.5, "notes_on_hse06": ["Here a carrier lies mainly on the film's atoms beyond the defect's first neighbours at charge −1, in a trap that the film has anyway or that the defect made."]}, {"charges": "−1/−2", "above_valence_edge_in_hse06_ev": 1.44, "below_conduction_edge_in_hse06_ev": 2.74, "above_valence_edge_in_r2scan_ev": 0.73, "notes_on_hse06": ["Here a carrier lies mainly on the film's atoms beyond the defect's first neighbours at charge −1, in a trap that the film has anyway or that the defect made."]}, {"charges": "0/−2", "above_valence_edge_in_hse06_ev": 2.01, "below_conduction_edge_in_hse06_ev": 2.17, "above_valence_edge_in_r2scan_ev": 1.12}], "states_in_hse06": [{"charge": "0", "unpaired_electrons": 0, "carriers": "on or beside the defect", "lowest_of_the_charges_tried_at_fermi_levels": "below 2.01 eV", "formation_energy_in_r2scan_ev": 8.02, "bonds_of_the_added_Cd": "O at 2.11, O at 2.16, O at 2.26, O at 2.34, O at 2.35 Å", "new_bonds_between_anions": ["O6–O31 at 1.41 Å"], "other_minima": [{"uncorrected_energy_over_this_in_hse06_ev": 0.08, "unpaired_electrons": 0, "carriers": "some trapped elsewhere in the film"}], "unpaired_electrons_tried_in_either_method": [0, 2], "starts": {"HSE06": 2, "r²SCAN": 19}, "largest_force_ev_per_angstrom": 0.045, "relaxed_positions_of_atoms_that_moved_over_0.15_angstrom": {"O1": [0.9, 3.17, 8.03], "O2": [9.79, 5.06, 8.97], "O3": [4.79, 0.06, 1.62], "O4": [3.56, 3.93, 6.92], "O6": [8.47, 2.98, 7.92], "O7": [10.02, 7.66, 6.52], "O8": [0.33, 7.43, 8.91], "O9": [1.79, 10.09, 9.07], "O10": [1.29, 9.7, 6.35], "O13": [5.98, 3.67, 8.38], "O14": [8.06, 3.57, 0.62], "O20": [10.5, -0.26, 1.06], "O24": [9.68, 9.86, 8.18], "O28": [6.51, 1.26, 0.06], "O30": [10.43, 8.82, 3.53], "O31": [8.86, 1.73, 8.43], "O36": [2.54, 8.72, 2.53], "O37": [0.34, 1.3, 9.65], "O38": [1.96, 10.97, 2.39], "O40": [1.54, 5.54, 7.84], "O42": [3.7, 5.27, 9.78], "O43": [2.7, 7.79, 7.8], "O45": [8.28, 5.04, 6.76], "O46": [0.28, 5.1, 6.0], "O48": [7.09, 9.59, 10.14], "O50": [2.05, 1.14, 7.06], "O52": [2.82, 4.88, 4.76], "O57": [8.44, 10.0, 4.76], "O58": [3.53, 1.44, 3.95], "O60": [1.85, 7.29, 5.14], "O61": [7.5, 7.23, 7.94], "O63": [0.58, 8.13, 1.0], "O64": [5.11, 8.75, 2.76], "O66": [0.34, 3.15, 0.45], "O68": [7.97, 4.22, 4.27], "O69": [9.74, 2.56, 5.56], "O70": [4.94, 1.25, 6.23], "Ti73": [6.85, 5.27, 7.93], "Ti75": [2.12, 0.59, 5.37], "Ti77": [10.16, 6.68, 10.42], "Ti83": [11.26, 9.37, 2.11], "Ti85": [1.13, 1.33, 1.02], "Ti94": [10.1, 2.98, 9.04], "Ti95": [3.59, 10.33, 3.04], "Ti96": [10.23, 5.9, 7.4], "Ti101": [2.39, 6.4, 9.21], "Ti102": [1.7, 3.98, 6.63], "Ti104": [1.99, 0.93, 8.84]}}, {"charge": "−1", "unpaired_electrons": 1, "carriers": "some trapped elsewhere in the film", "formation_energy_in_r2scan_ev": 9.52, "correction_included_in_hse06_ev": 0.01, "bonds_of_the_added_Cd": "O at 2.11, O at 2.13, O at 2.16, O at 2.28, O at 2.39 Å", "atoms_with_most_spin": [{"atom": "O6", "spin": 0.59, "from_the_added_atom_angstrom": 4.4, "bonds": "Ti at 1.96, Ti at 1.98, Ti at 2.28 Å"}, {"atom": "O45", "spin": 0.38, "from_the_added_atom_angstrom": 6.3, "bonds": "Ti at 2.02, Ti at 2.07, Ti at 2.28, Ti at 2.62 Å"}], "other_minima": [{"uncorrected_energy_over_this_in_hse06_ev": 0.06, "unpaired_electrons": 1}, {"uncorrected_energy_over_this_in_hse06_ev": 0.72, "unpaired_electrons": 1, "carriers": "on or beside the defect"}, {"uncorrected_energy_over_this_in_hse06_ev": 0.91, "unpaired_electrons": 1}], "unpaired_electrons_tried_in_either_method": [1], "starts": {"HSE06": 5, "r²SCAN": 13}, "largest_force_ev_per_angstrom": 0.042, "relaxed_positions_of_atoms_that_moved_over_0.15_angstrom": {"O1": [0.19, 3.25, 8.1], "O2": [9.48, 5.28, 9.02], "O4": [3.3, 3.79, 7.05], "O6": [8.05, 3.59, 7.63], "O7": [10.07, 7.65, 6.52], "O8": [0.36, 7.41, 8.92], "O13": [5.75, 3.79, 8.43], "O14": [8.09, 3.59, 0.44], "O20": [10.49, -0.26, 1.08], "O24": [9.66, 9.82, 8.19], "O26": [4.72, 3.58, 3.7], "O30": [10.42, 8.86, 3.54], "O31": [8.53, 1.84, 9.19], "O36": [2.54, 8.7, 2.53], "O37": [0.49, 1.19, 9.65], "O38": [1.96, 10.96, 2.38], "O40": [1.41, 5.33, 8.04], "O42": [3.67, 5.26, 9.82], "O45": [8.46, 5.28, 6.58], "O46": [0.42, 5.09, 6.01], "O48": [7.08, 9.6, 10.14], "O52": [2.98, 4.93, 4.62], "O55": [5.68, 5.89, 6.69], "O58": [3.54, 1.47, 3.93], "O62": [5.76, 3.47, 5.83], "O63": [0.58, 8.14, 1.01], "O64": [5.11, 8.75, 2.76], "O67": [2.77, 1.19, 0.16], "O68": [7.88, 4.24, 4.2], "O69": [9.75, 2.62, 5.52], "O70": [4.83, 1.24, 6.19], "Ti73": [6.92, 5.19, 7.94], "Ti77": [10.12, 6.69, 10.41], "Ti79": [5.5, 1.98, 4.47], "Ti82": [4.74, 4.95, 5.12], "Ti83": [11.26, 9.38, 2.11], "Ti84": [7.83, 6.0, 4.14], "Ti85": [1.13, 1.32, 0.97], "Ti94": [9.51, 3.18, 9.32], "Ti95": [3.57, 10.31, 3.04], "Ti96": [10.21, 5.89, 7.4], "Ti102": [1.38, 3.64, 6.87]}}, {"charge": "−2", "unpaired_electrons": 0, "lowest_of_the_charges_tried_at_fermi_levels": "above 2.01 eV", "formation_energy_in_r2scan_ev": 10.25, "correction_included_in_hse06_ev": 0.01, "bonds_of_the_added_Cd": "O at 2.07, O at 2.10, O at 2.12, O at 2.18, O at 2.53 Å", "other_minima": [{"uncorrected_energy_over_this_in_hse06_ev": 0.19, "unpaired_electrons": 0}], "unpaired_electrons_tried_in_either_method": [0, 2], "starts": {"HSE06": 2, "r²SCAN": 10}, "largest_force_ev_per_angstrom": 0.039, "relaxed_positions_of_atoms_that_moved_over_0.15_angstrom": {"O20": [10.4, -0.25, 1.04], "O24": [9.72, 9.71, 8.35], "O31": [8.55, 1.68, 9.36], "O34": [6.0, 7.61, 0.73], "O37": [0.5, 1.13, 9.62], "O38": [1.78, 11.03, 2.33], "O48": [6.99, 9.52, 10.18], "Ti76": [6.79, 7.82, 9.58], "Cd108": [8.92, -0.3, 9.87]}}]}